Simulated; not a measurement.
{"formula": "BaCa2F7", "space_group": "C2/m", "property": "relaxed structure and formation energy", "method": {"name": "r²SCAN", "program": "dft", "known_error": "On oxides and halides in our tests, it missed measured formation enthalpies by 0.07 eV per atom and volumes by 1% on average. Its competing phases and elements may have used one too. Put on one zero, their energies agreed within 0.13 meV per atom in nine of ten, but about one magnetic run in fifty ended in another state."}, "notes": ["A learned potential took the relaxation's first steps, and DFT finished it. No distortion of lower symmetry was looked for, except any that an order of spins or orbitals brings, so the crystal may be unstable against one.", "The hull is built from a list of measured and predicted phases of these elements, in the same method. Most of those were relaxed by a learned potential and then loosely by DFT, which in a few left the potential's cell as it was.", "A label such as F1 counts that element's sites, in the structure's order.", "The formation energy is relative to bcc Ba, fcc Ca and F₂ molecules.", "Our list of phases has no other structure of this formula, so none was compared.", "Where the moments lie on non-metals, the gap in r²SCAN can be far narrower than a hybrid functional's.", "r²SCAN can choose the wrong magnetic order, or give one to a crystal that really has none."], "structure": {"cell": {"a": 18.167, "b": 4.026, "c": 3.948, "beta": 99.65}, "sites": [["Ba", "2a", 0, 0, 0], ["Ca", "4i", 0.3252, 0, 0.3082], ["F", "2d", 0, 0.5, 0.5], ["F", "4i", 0.1099, 0, 0.6461], ["F", "4i", 0.2571, 0, 0.7551], ["F", "4i", 0.4046, 0, 0.8411]], "relaxed_in": "r²SCAN", "before_relaxation": {"source": "a calculated one from the Alexandria database", "space_group": "I4/mmm", "cell": {"a": 4.041, "c": 18.078}, "sites": [["Ba", "2a", 0, 0, 0], ["Ca", "4e", 0, 0, 0.3273], ["F", "2b", 0, 0, 0.5], ["F", "4d", 0, 0.5, 0.25], ["F", "8g", 0, 0.5, 0.1065]]}}, "values": {"formation_energy_eV_per_atom": -3.755, "energy_above_hull_meV_per_atom": 52, "cohesive_energy_eV_per_atom": 4.99, "band_gap_eV": 0.4, "gap_is_direct": false, "least_direct_gap_eV": 0.48, "density_g_per_cm3": 4.09, "volume_Å3_per_atom": 14.23, "magnetic_order": "ferromagnetic", "kind_of_order_is_decided_in_this_method": true, "net_moment_μB_per_formula_unit": 1.0, "dimensions_of_bonding": 3, "is_polar": false, "nearest_neighbours_Å": {"Ca–F": 2.32, "F–F": 2.37, "Ba–F": 2.62}, "neighbours": {"Ba": "12 F at 2.62 to 2.96 Å [BaF₁₂ cuboctahedron]", "Ca": "8 F at 2.32 to 2.53 Å [CaF₈ cube; 1 more F at 3.14 Å]", "F1": "2 F at 2.37 Å (180° apart) and 4 Ba at 2.82 Å", "F2": "2 Ca at 2.33 Å (120° apart) and 2 Ba at 2.62 and 2.96 Å", "F3": "4 Ca (2 at 2.32 and 2 at 2.49 Å)", "F4": "2 Ca at 2.34 and 2.53 Å and 2 Ba at 2.66 Å"}, "shortest_distances_of_other_pairs_Å": {"Ca–Ca": 3.9, "Ba–Ba": 3.95}, "lowest_mixture_of_other_formulas": [{"formula": "CaF2", "space_group": "Fm-3m", "share_of_atoms": 0.6, "formation_energy_eV_per_atom": -4.245, "structure_is_from": "the Materials Project"}, {"formula": "BaF2", "space_group": "Fm-3m", "share_of_atoms": 0.3, "formation_energy_eV_per_atom": -4.183, "structure_is_from": "the Materials Project"}, {"formula": "F2", "space_group": "C2/c", "share_of_atoms": 0.1, "formation_energy_eV_per_atom": -0.048, "structure_is_from": "the Materials Project"}], "energy_above_that_mixture_meV_per_atom": 52}, "notes_on_the_results": {"notes": ["The crystal's relaxation began in space group I4/mmm with 10 atoms in the primitive cell, and didn't keep that symmetry.", "Through its 12 F, Ba shares faces with 4 Ba, edges with 8 Ca, and corners with 4 Ba. Through its 8 F, Ca shares edges with 4 Ba and 8 Ca.", "The band gap is indirect, from the zone-boundary point k = (0, 0, 0.5) to the zone-boundary point k = (0.5, 0.5, 0). Both edges of the gap belong to the minority spin. The least direct gap within one spin lies at the zone-boundary point k = (0.5, 0.5, 0). Here k is in the reciprocal axes of the conventional cell."]}, "run_times": {"relaxation_and_ground_state": ["The learned potential PET-MAD, first guess at the structure, which DFT may not use (10 atoms): 13 s on 4 vCPUs (AMD EPYC).", "r²SCAN single point, 6 runs: from 7 s (10 atoms, 243 k-points, light settings) to 21 s (20 atoms, 100 k-points, spin-polarised, light settings) on 4 vCPUs (AMD EPYC), summing to 85 s.", "r²SCAN single point, 9 runs (spin-polarised): from 8 s (20 atoms, 100 k-points, light settings) to 46 s (20 atoms, 400 k-points) on 16 vCPUs (AMD EPYC), summing to 2.8 min.", "r²SCAN relaxation, 4 runs (spin-polarised): from 12 s (10 atoms, 256 k-points, 7 steps) to 52 s (40 atoms, 98 k-points, 6 steps) on 16 vCPUs (AMD EPYC), summing to 2.2 min.", "r²SCAN single point with band energies, 3 runs (10 atoms, 280 k-points, spin-polarised): from 17 s (bands at 63 k-points) to 27 s (bands at 239 k-points) on 16 vCPUs (AMD EPYC), summing to 61 s.", "Together these used 1.7 vCPU-hours."]}}